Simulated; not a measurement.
{"material": "amorphous SiO₂/largely crystalline HfO₂ with an oxide layer of 75% Pa and 25% V", "family": "dipole layers between amorphous silica and largely crystalline hafnia", "design": {"dopant": "V", "codopant": "Pa", "share": 75}, "added_cations_1e14_per_cm2": {"Pa": 5.44, "V": 1.81}, "method": "Learned potentials made this structure. NEP89 quenched the two films, and PET-MAD relaxed them, and then, with every mass set to 25 u, melted the middle of the stack at 5000 K, held it at 3200 K for 4.5 ps, cooled it to 1400 K in 9 ps and then to 100 K, and relaxed it. r²SCAN at 500 eV (PAW, Γ point, dipole correction) then relaxed it for up to 12 steps, towards 0.12 eV/Å. Atoms tagged 0 stayed where the potentials put them, and those tagged 2 moved as one body. The undoped stacks' and crystalline oxides' values were calculated beforehand in the DFT code, with the same PAW files. A threshold shift is the vacuum step of a blank, which is the same stack with a layer of HfO₂, less this stack's.", "check_against_measurements": "This method missed its check: for six elements, differences between mean shifts were 0.32 V off, where 0.25 was allowed and predicting no change gives 0.44. That supports a large change's direction, and not its size. The other quantities are unchecked. No measured shift was compared for Pa. No measured shift was compared for V.", "limits": "There is no silicon channel, gate metal or fixed charge, and the layer was put at the interface by hand. The potentials have no explicit long-range electrostatics. PET-MAD's energies favour large dipoles more than r²SCAN's do, so it probably exaggerates differences between layers. The slab's free faces can set its gap. The melt's height is fixed by an assumed volume for each oxide, which the added thickness mostly repeats.", "note": "This is one small glass. Its step scatters from glass to glass by 0.6 to 1.2 V, depending on the layer, so only the mean of many is a prediction. A state's shares are as the DFT code divides it among the atoms, and another division would give other shares.", "zero_of_the_shifts": "The blank only adds HfO₂ to HfO₂, which should shift nothing, yet its vacuum step lies 0.26 ± 0.05 V from that of the stack with no layer, for an unknown cause. So the zero of these shifts is unsure by about that much, and those from the blank were mostly more negative than the measured ones.", "threshold_shift_of_all_cells_V": {"mean": -0.267, "standard_error": 0.06, "cells": 127, "mean_from_the_stack_with_no_layer": -0.001}, "r2SCAN": {"vacuum_step_hafnia_less_silica_eV": -1.02, "slab_gap_eV": 2.558, "highest_filled_state_shares": {"O": 0.95, "Si": 0.0, "Hf": 0.05, "Pa": 0.01, "V": 0.0}, "lowest_empty_state_shares": {"O": 0.25, "Si": 0.02, "Hf": 0.0, "Pa": 0.07, "V": 0.66}, "threshold_shift_V": -0.669, "largest_force_left_eV_per_angstrom": 0.119, "dopants": {"Pa": {"effective_coordination_number": 4.84, "oxygen_bond_angstrom": 2.15, "share_of_its_oxygens_on_Si": 0.24, "share_of_its_oxygens_on_Hf": 0.69}, "V": {"effective_coordination_number": 4.16, "oxygen_bond_angstrom": 1.74, "share_of_its_oxygens_on_Si": 0.56, "share_of_its_oxygens_on_Hf": 0.22}}, "Si_O_Si_bridges": 39, "oxygens_on_one_Si": 18, "O_O_bonds": 0}, "structure_from_the_learned_potentials": {"cell_angstrom": [10.5, 10.5, 30.0], "elements": "O O O O O O O O O Si O O Si Si O Si Si Si O O O O O O O Si O O O O O Si O O O O O O O O O O Si Si Si O Si O O O Si O O O Si Si O O Si Si Si O Si O Si Si O O Si O Si Si O Hf O O O O O O O Hf Hf O O O Hf Hf O Hf O O O Hf Hf O Hf O O O Hf O O O O O O Hf O O O O Hf O O Hf O Hf Hf O O O O Hf O Hf O O O O O Hf O Hf Hf O Hf Hf O Hf O Hf O O O O Pa O O O V O O O O Pa V O O Pa O O O O O Pa O Pa O O O Pa", "tags": "1001000100101011101011011101100011011110001100100000001011101111101100002221211212211121211222111111121212112122211111221221121112222212212221221111111111111111111111111111", "positions_angstrom": [[2.767, 2.402, 10.198], [7.977, 2.748, 6.939], [0.426, 9.484, 7.522], [1.44, 8.922, 15.5], [2.584, 2.646, 5.812], [4.185, 0.449, 6.273], [9.515, 9.741, 5.335], [1.5, 5.582, 9.866], [2.039, 4.202, 7.838], [7.746, 1.691, 8.135], [8.69, 8.411, 14.628], [6.371, 1.012, 7.678], [2.713, 0.946, 9.534], [0.568, 9.525, 5.895], [6.529, 6.397, 17.412], [5.283, 5.022, 9.761], [1.674, 5.528, 11.472], [9.56, 9.828, 8.309], [4.241, 0.261, 9.942], [1.297, 8.131, 5.398], [8.306, 6.589, 10.018], [1.17, 1.671, 12.643], [8.597, 4.931, 5.698], [0.169, 5.456, 12.053], [7.571, 2.233, 9.639], [2.892, 0.573, 17.897], [0.085, 3.268, 6.31], [8.207, 5.998, 13.008], [5.382, 6.238, 10.833], [8.351, 9.051, 7.554], [9.152, 0.88, 8.139], [5.559, 10.349, 6.931], [3.155, 10.162, 13.327], [7.448, 0.994, 16.22], [2.138, 6.81, 7.573], [4.426, 8.556, 10.996], [9.451, 9.126, 9.756], [6.853, 1.45, 12.041], [2.581, 4.28, 11.988], [9.245, 4.48, 8.282], [2.243, 1.184, 7.964], [7.773, 6.522, 7.649], [9.241, 4.827, 12.618], [5.053, 6.638, 14.812], [9.147, 3.828, 6.773], [1.614, 5.299, 5.515], [3.567, 3.141, 11.396], [8.038, 7.598, 5.312], [1.598, 0.23, 5.562], [6.657, 4.666, 8.909], [1.607, 3.85, 6.32], [4.051, 5.562, 8.832], [10.165, 6.702, 6.678], [6.602, 9.758, 5.791], [8.033, 2.191, 11.203], [1.216, 6.734, 6.238], [8.5, 3.719, 11.624], [4.69, 6.724, 13.232], [5.195, 9.35, 9.767], [2.69, 1.112, 6.395], [5.737, 7.715, 18.004], [4.069, 2.151, 12.549], [8.23, 8.211, 10.371], [6.786, 9.023, 10.107], [4.28, 7.06, 11.73], [8.066, 5.465, 8.829], [4.88, 3.728, 10.624], [9.369, 1.242, 11.241], [8.619, 6.443, 6.276], [5.19, 9.317, 8.163], [2.451, 5.576, 8.586], [8.099, 9.102, 5.942], [5.559, 3.967, 22.87], [4.089, 7.468, 24.258], [2.794, 2.221, 24.633], [1.418, 7.318, 18.546], [5.236, 9.217, 24.683], [7.219, 5.721, 21.057], [7.708, 3.904, 16.056], [8.088, 3.969, 22.681], [2.242, 2.018, 18.337], [6.676, 5.717, 23.161], [1.425, 2.22, 23.158], [1.536, 2.357, 20.938], [9.438, 4.449, 19.358], [9.319, 8.911, 17.438], [1.426, 9.219, 23.156], [8.865, 0.371, 17.385], [10.487, 2.217, 24.684], [8.586, 0.506, 20.654], [6.593, 3.77, 18.902], [2.794, 9.222, 24.63], [2.792, 5.723, 24.632], [4.089, 0.467, 24.26], [7.834, 3.859, 20.419], [4.511, 0.453, 18.373], [0.251, 2.728, 19.31], [1.54, 8.831, 20.905], [4.142, 7.734, 15.555], [9.344, 2.376, 20.721], [0.284, 8.908, 19.337], [2.839, 7.469, 22.673], [9.351, 9.138, 20.798], [5.234, 5.717, 24.683], [7.387, 0.444, 18.985], [8.043, 5.72, 24.637], [4.409, 2.117, 20.588], [5.556, 0.705, 16.51], [0.309, 3.97, 22.871], [4.22, 9.622, 20.69], [0.31, 7.47, 22.87], [10.487, 9.219, 24.683], [9.34, 7.469, 24.263], [2.007, 5.899, 16.383], [10.192, 0.44, 19.164], [6.086, 4.308, 17.088], [9.292, 2.337, 17.781], [8.118, 7.56, 16.39], [4.088, 3.967, 24.261], [8.089, 0.469, 22.679], [6.877, 9.519, 21.102], [8.045, 2.221, 24.638], [8.091, 7.468, 22.679], [2.527, 7.782, 16.724], [6.892, 1.978, 21.062], [6.676, 2.219, 23.163], [9.415, 6.098, 16.684], [5.046, 2.627, 16.503], [1.444, 4.61, 19.63], [2.839, 0.469, 22.675], [5.561, 0.469, 22.871], [9.342, 0.468, 24.262], [0.31, 0.469, 22.867], [1.424, 5.721, 23.157], [0.094, 5.765, 18.272], [5.236, 2.218, 24.688], [6.677, 9.219, 23.161], [5.589, 0.521, 20.196], [5.563, 7.468, 22.87], [9.339, 3.968, 24.265], [8.045, 9.221, 24.636], [7.886, 7.621, 20.58], [2.836, 3.969, 22.677], [10.486, 5.719, 24.686], [5.414, 0.303, 14.62], [6.114, 7.715, 19.574], [2.859, 3.871, 16.432], [6.674, 6.965, 14.887], [3.928, 4.426, 18.112], [6.411, 8.791, 13.022], [0.428, 0.563, 11.683], [9.694, 3.963, 13.93], [4.785, 5.165, 15.493], [3.684, 5.847, 20.657], [2.666, 6.811, 11.706], [1.543, 0.26, 14.598], [7.733, 7.777, 13.372], [3.172, 0.614, 16.274], [0.636, 3.929, 17.366], [3.185, 3.637, 20.234], [2.066, 9.726, 18.228], [9.437, 7.116, 19.393], [8.616, 8.265, 11.926], [1.682, 2.857, 15.167], [4.112, 7.722, 18.129], [9.649, 3.21, 15.856], [1.518, 0.135, 10.286], [3.495, 7.807, 20.407], [0.303, 9.858, 12.819], [10.234, 0.914, 15.748], [6.432, 8.903, 17.128], [5.086, 0.274, 12.675]]}, "structure_after_r2SCAN": {"cell_angstrom": [10.5, 10.5, 30.0], "elements": "O O O O O O O O O Si O O Si Si O Si Si Si O O O O O O O Si O O O O O Si O O O O O O O O O O Si Si Si O Si O O O Si O O O Si Si O O Si Si Si O Si O Si Si O O Si O Si Si O Hf O O O O O O O Hf Hf O O O Hf Hf O Hf O O O Hf Hf O Hf O O O Hf O O O O O O Hf O O O O Hf O O Hf O Hf Hf O O O O Hf O Hf O O O O O Hf O Hf Hf O Hf Hf O Hf O Hf O O O O Pa O O O V O O O O Pa V O O Pa O O O O O Pa O Pa O O O Pa", "tags": "1001000100101011101011011101100011011110001100100000001011101111101100002221211212211121211222111111121212112122211111221221121112222212212221221111111111111111111111111111", "positions_angstrom": [[2.806, 2.439, 10.149], [7.977, 2.748, 6.939], [0.426, 9.484, 7.522], [1.709, 9.352, 15.795], [2.584, 2.646, 5.812], [4.185, 0.449, 6.273], [9.515, 9.741, 5.335], [1.555, 5.632, 9.903], [2.039, 4.202, 7.838], [7.746, 1.691, 8.135], [9.002, 8.472, 14.564], [6.371, 1.012, 7.678], [2.752, 0.962, 9.535], [0.568, 9.525, 5.895], [6.838, 6.851, 17.461], [5.292, 5.039, 9.752], [1.772, 5.549, 11.503], [9.56, 9.828, 8.309], [4.28, 0.292, 9.915], [1.297, 8.131, 5.398], [8.297, 6.602, 10.013], [1.412, 1.839, 12.682], [8.597, 4.931, 5.698], [0.287, 5.487, 12.124], [7.663, 2.25, 9.65], [3.365, 0.905, 18.025], [0.085, 3.268, 6.31], [8.348, 6.074, 13.073], [5.394, 6.235, 10.851], [8.351, 9.051, 7.554], [9.152, 0.88, 8.139], [5.559, 10.349, 6.931], [3.446, 10.337, 13.626], [7.884, 1.509, 16.307], [2.138, 6.81, 7.573], [4.487, 8.592, 11.02], [9.465, 9.125, 9.747], [7.037, 1.549, 12.072], [2.695, 4.29, 11.949], [9.245, 4.48, 8.282], [2.243, 1.184, 7.964], [7.773, 6.522, 7.649], [9.35, 4.871, 12.663], [5.245, 6.877, 14.862], [9.147, 3.828, 6.773], [1.614, 5.299, 5.515], [3.646, 3.13, 11.348], [8.038, 7.598, 5.312], [1.598, 0.23, 5.562], [6.657, 4.666, 8.909], [1.607, 3.85, 6.32], [4.051, 5.562, 8.832], [10.165, 6.702, 6.678], [6.602, 9.758, 5.791], [8.197, 2.271, 11.199], [1.216, 6.734, 6.238], [8.617, 3.818, 11.605], [4.866, 6.904, 13.274], [5.21, 9.387, 9.768], [2.69, 1.112, 6.395], [6.149, 8.226, 18.058], [4.216, 2.118, 12.445], [8.236, 8.226, 10.35], [6.805, 9.079, 10.114], [4.36, 7.108, 11.77], [8.066, 5.465, 8.829], [4.946, 3.716, 10.576], [9.554, 1.352, 11.31], [8.619, 6.443, 6.276], [5.19, 9.317, 8.163], [2.451, 5.576, 8.586], [8.099, 9.102, 5.942], [6.049, 4.436, 22.988], [4.58, 7.937, 24.376], [3.284, 2.69, 24.751], [1.904, 7.714, 18.814], [5.726, 9.686, 24.801], [7.712, 6.177, 21.156], [7.896, 4.366, 16.174], [8.579, 4.438, 22.798], [2.676, 2.363, 18.376], [7.166, 6.186, 23.279], [1.915, 2.69, 23.276], [1.996, 2.864, 21.016], [9.938, 4.863, 19.455], [9.546, 9.208, 17.447], [1.916, 9.688, 23.274], [9.191, 0.672, 17.535], [10.977, 2.686, 24.802], [9.026, 0.936, 20.775], [7.038, 4.273, 19.07], [3.285, 9.691, 24.748], [3.283, 6.193, 24.75], [4.579, 0.936, 24.378], [8.342, 4.3, 20.54], [4.967, 0.837, 18.517], [0.678, 3.105, 19.314], [1.994, 9.307, 21.061], [4.374, 8.013, 15.593], [9.832, 2.778, 20.792], [0.728, 9.302, 19.522], [3.33, 7.938, 22.791], [9.816, 9.575, 20.951], [5.724, 6.186, 24.801], [7.79, 0.806, 19.099], [8.534, 6.189, 24.755], [4.849, 2.536, 20.679], [5.967, 1.093, 16.575], [0.799, 4.439, 22.989], [4.719, 9.991, 20.875], [0.8, 7.939, 22.988], [10.978, 9.688, 24.801], [9.83, 7.938, 24.381], [2.248, 6.32, 16.724], [10.586, 0.784, 19.195], [6.323, 4.73, 17.317], [9.548, 2.701, 17.964], [8.476, 7.826, 16.421], [4.578, 4.436, 24.379], [8.58, 0.938, 22.797], [7.363, 9.976, 21.232], [8.536, 2.69, 24.756], [8.581, 7.937, 22.797], [2.893, 8.195, 16.899], [7.372, 2.42, 21.159], [7.167, 2.688, 23.281], [9.748, 6.422, 16.795], [5.376, 2.994, 16.698], [1.939, 4.863, 19.403], [3.329, 0.939, 22.792], [6.051, 0.938, 22.989], [9.832, 0.937, 24.38], [0.801, 0.938, 22.985], [1.915, 6.19, 23.275], [0.586, 6.145, 18.289], [5.726, 2.687, 24.806], [7.167, 9.688, 23.278], [6.02, 0.938, 20.345], [6.053, 7.937, 22.988], [9.829, 4.438, 24.383], [8.535, 9.691, 24.754], [8.358, 8.064, 20.672], [3.327, 4.438, 22.794], [10.977, 6.188, 24.804], [5.783, 0.839, 14.659], [6.645, 8.248, 19.588], [3.15, 4.175, 16.615], [6.87, 7.173, 14.917], [4.35, 4.792, 18.237], [6.607, 9.03, 13.161], [0.612, 0.686, 11.817], [9.766, 3.982, 13.972], [4.95, 5.452, 15.615], [3.899, 6.28, 20.804], [2.76, 6.819, 11.801], [1.892, 0.62, 14.756], [7.908, 7.866, 13.433], [3.632, 0.778, 16.412], [0.887, 4.207, 17.266], [3.632, 4.09, 20.389], [2.528, 10.092, 18.463], [9.934, 7.547, 19.506], [8.635, 8.306, 11.901], [2.333, 3.025, 15.24], [4.536, 8.196, 18.236], [9.694, 3.457, 16.004], [1.611, 0.159, 10.378], [3.855, 8.267, 20.485], [0.535, 10.07, 13.038], [10.603, 1.292, 15.917], [6.744, 9.392, 17.086], [5.368, 0.357, 12.788]]}, "run_times": ["melt and quench of 2 cells with the learned potential PET-MAD, 64 runs (172 atoms): 1,989 to 6,439 s each on 4 vCPUs (AMD EPYC, Intel Xeon).", "r²SCAN relaxation, 128 runs (172 atoms): 423 to 2,079 s each on 16 vCPUs (AMD EPYC, Intel Xeon).", "HSE06 single point, 4 runs (172 atoms): 623 to 1,666 s each on 16 vCPUs (AMD EPYC, Intel Xeon)."]}